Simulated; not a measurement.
{"formula": "Li2SeBr6", "space_group": "P-31m", "property": "band gap", "method": {"name": "HSE06, without phonons or spin–orbit coupling, but for the values that name the coupling", "program": "dft", "known_error": "In our tests on 150 semiconductors to which it gave 1 to 4 eV, HSE06 missed the measured gap by 0.3 eV on average, and was up to about 1 eV too narrow in ionic ones."}, "notes": ["HSE06's band edges were sought on its k-mesh, at points where the ground state's bands lie at or near their edges, and where its own levels pointed to a narrower gap. So a place that symmetry doesn't fix is usually taken from those bands, and is only rough.", "The change that spin–orbit coupling makes to the gap is from HSE06 made self-consistent with it.", "In our tests on 16 gaps under 4 eV, HSE06 with the coupling was 0.2 eV narrower than measured on average, and it can be 1 eV narrower in an ionic crystal.", "Coordinates of k are in the reciprocal axes of the conventional cell."], "caution": "The crystal's structure or ground state is in some doubt; see the notes after the results.", "structure": {"cell": {"a": 6.572, "c": 6.267}, "sites": [["Li", "2c", "1/3", "2/3", 0], ["Se", "1a", 0, 0, 0], ["Br", "6k", 0.3212, 0, 0.2396]], "relaxed_in": "r²SCAN+rVV10", "starting_structure": "a calculated one, made by putting other elements into a structure from the Materials Project or the Crystallography Open Database and relaxing it with the learned potential PET-OMat"}, "values": {"band_gap_eV": 2.98, "gap_type": "indirect, but nearly direct", "valence_top_at": "near k = (0.11, 0.11, 0.45)", "conduction_bottom_at": "A", "least_direct_gap_eV": 3.0, "least_direct_gap_at": "A", "band_gap_with_spin_orbit_eV": 2.78, "gap_type_with_spin_orbit": "direct", "valence_top_with_spin_orbit_at": "A", "least_direct_gap_with_spin_orbit_eV": 2.78}, "ground_state": {"method": "r²SCAN+rVV10", "program": "dft", "energy_above_hull_meV_per_atom": 5, "band_gap_eV": 2.48, "magnetic_order": "none"}, "notes_on_the_results": {"notes": ["At their nearest, the two edges' k-points lie 0.21 Å⁻¹ apart.", "The remaining notes are on the crystal's structure and ground state.", "The crystal lies 5 meV per atom above another structure of this formula, one from our own calculations in space group R-3."]}, "run_times": {"this_property": ["HSE06 single point with band energies (9 atoms, 4×4×4 k-mesh, bands at 4 k-points): 18 s on 16 vCPUs (Intel Xeon).", "r²SCAN+SOC single point with band energies (9 atoms, 36 k-points, with a search for the band edges over many further k-points): 6 s on 16 vCPUs (Intel Xeon).", "HSE06+SOC single point with band energies (9 atoms, 4×4×4 k-mesh, bands at 2 k-points): 2.8 min on 16 vCPUs (Intel Xeon).", "r²SCAN single point, 2 runs (9 atoms): 6 s (4×4×4 k-mesh) and 7 s (192 k-points) on 4 vCPUs.", "r²SCAN single point with band energies, 3 runs (9 atoms, 4×4×4 k-mesh): from 7 s (bands at 84 k-points) to 8 s (bands at 63 k-points) on 4 vCPUs, summing to 22 s.", "Together these used 53 vCPU-minutes."]}}